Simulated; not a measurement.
{"formula": "Hf3TiCu2", "space_group": "P4mm", "property": "electric field gradients and quadrupole couplings", "method": {"name": "r²SCAN", "program": "dft", "known_error": "In our tests on 74 crystals, 83 quadrupole couplings of various elements lay typically 10% from the measured ones, and within 25% four times in five, though small ones can be far off."}, "notes": ["The gradients are for atoms at rest. Vzz is the tensor's principal value of largest size. A coupling is the size of eQVzz/h, for the isotope's tabulated quadrupole moment Q (Stone, IAEA, INDC(NDS)-0833, 2021). A site's number counts its element's sites in the structure's order.", "Spin–orbit coupling is left out, which can move the gradients at and beside Hf. In our tests it moved some heavy elements' by next to nothing, and Bi's in Bi₂Se₃ by over half."], "caution": "Some of these results are doubtful; see the notes after them.", "structure": {"cell": {"a": 3.114, "c": 10.943}, "sites": [["Hf", "1a", 0, 0, 0], ["Hf", "1a", 0, 0, 0.3231], ["Hf", "1b", 0.5, 0.5, 0.5181], ["Ti", "1b", 0.5, 0.5, 0.8235], ["Cu", "1a", 0, 0, 0.6868], ["Cu", "1b", 0.5, 0.5, 0.1611]], "relaxed_in": "r²SCAN", "starting_structure": "a calculated one from the Open Quantum Materials Database"}, "values": {"sites": {"Hf1": {"Vzz_1e21_V_per_m2": -0.94, "asymmetry": 0.0, "isotope": "177Hf", "quadrupole_coupling_size_MHz": 76.3, "highest_NQR_line_MHz": 16.3}, "Hf2": {"Vzz_1e21_V_per_m2": -4.61, "asymmetry": 0.0, "isotope": "177Hf", "quadrupole_coupling_size_MHz": 375, "highest_NQR_line_MHz": 80.4}, "Hf3": {"Vzz_1e21_V_per_m2": -3.74, "asymmetry": 0.0, "isotope": "177Hf", "quadrupole_coupling_size_MHz": 305, "highest_NQR_line_MHz": 65.3}, "Ti": {"Vzz_1e21_V_per_m2": 0.79, "asymmetry": 0.0, "isotope": "49Ti", "quadrupole_coupling_size_MHz": 4.74, "highest_NQR_line_MHz": 1.02}, "Cu1": {"Vzz_1e21_V_per_m2": -4.84, "asymmetry": 0.0, "Vzz_axis": "along c", "isotope": "63Cu", "quadrupole_coupling_size_MHz": 25.8, "highest_NQR_line_MHz": 12.9}, "Cu2": {"Vzz_1e21_V_per_m2": -3.56, "asymmetry": 0.0, "Vzz_axis": "along c", "isotope": "63Cu", "quadrupole_coupling_size_MHz": 18.9, "highest_NQR_line_MHz": 9.47}}}, "ground_state": {"method": "r²SCAN", "program": "dft", "energy_above_hull_meV_per_atom": 13, "magnetic_order": "none"}, "notes_on_the_results": {"notes": ["By Löwdin's projections, Cu1's d orbitals hold 9.66 electrons, and dxy + dx²−y² − (dxz + dyz)/2 − dz² is −0.02, with z along the axis of Vzz; Cu2's d orbitals hold 9.66 electrons, and dxy + dx²−y² − (dxz + dyz)/2 − dz² is −0.02, with z along the axis of Vzz. These counts move charge from anions to cations, so they compare only between sites with like neighbours, and to about 0.03 electron. A positive imbalance makes Vzz more positive, but uneven p orbitals, which aren't counted, often outweigh it.", "At Hf1, Hf2, Hf3 and Ti, a coarser mesh of k-points may change the gradient by up to a quarter, or by 0.04 × 10²¹ V/m² where it is small."]}, "run_times": {"this_property": ["r²SCAN single point with electric field gradients (6 atoms, 3,610 k-points): 33 s on 16 vCPUs (AMD EPYC).", "r²SCAN single point with electric field gradients (6 atoms, 1,600 k-points): 86 s on 4 vCPUs (AMD EPYC).", "r²SCAN single point (6 atoms, 768 k-points): 55 s on 4 vCPUs (AMD EPYC).", "Together these used 18 vCPU-minutes."]}}